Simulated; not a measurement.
{"material": "amorphous Si₉₄Al₆ oxynitride with 38% N", "family": "silicate glasses and oxynitrides", "design": {"base": "Si", "second": "Al", "second_percent": 6, "third": null, "third_percent": 0, "fourth": null, "fourth_percent": 0, "nitrogen": 38}, "nominal_atomic_percent": {"Al": 2.26, "N": 23.69, "O": 38.65, "Si": 35.4}, "method": "The learned potential PET-MAD-S 1.6 cooled 6 melts of about 100 atoms (starting temperature 3800 to 4300 K) at 83 to 95 K/ps, with its pressure corrected to DFT's, to 45% of their starting temperature, and then to 300 K in a few ps. r²SCAN+rVV10 then relaxed each glass's atoms and volume at 0 K. Springs kept the hot anions from pairing. So fast a quench leaves more disorder than a real glass has, and the composition may really crystallise or unmix. VASP then calculated the cells in r²SCAN+rVV10 at one k-point, without spin. A cell counts as relaxed if no force is over 0.15 eV/Å. A learned potential proposes how the ions follow a strain or a field, and directions in which it slides are pinned. That can leave one cell's modulus a fifth too high. The moduli are Voigt's averages, an upper bound. Neighbours are counted within 1.32 times the cation's usual distance to its three nearest anions, and their means are over the cations. The mean bond length averages each kind of bond's median. The formation energy is from the elements' crystals and molecules, whose runs had their own cutoff and k-meshes, with no correction. The electrons' responses are plain r²SCAN's. The spectrum is of independent electrons on a finer mesh, with the empty bands raised by HSE06's shift. Tauc's line is fitted where α is 30,000 to 200,000 per cm, and no gap is given where it ends well below the cells' lowest transitions. The index is at 633 nm, from ε∞ in a finite field, with that spectrum's dispersion.", "check_against_measurements": {"summary": "Against measurements on dense films and bulk glasses of oxides and oxynitrides, this method's mean error, and its root-mean-square error in a change, were: density 1% low and 5% (45 cases); Young's modulus 18% low and 21% (29 cases); index 1% high and 3% (34 cases); dielectric constant κ 3% low and 37% (76 cases); Tauc gap 13% low and 23% (31 cases, and 1 with no value). Over amorphous materials of all sorts, they were 1% high and 2% for 50 bond lengths, and 1% high and 13% for 53 coordination numbers. No formation energy or thermal conductivity was compared.", "properties": {"density": {"bar": "met", "least_change_taken_as_resolved": "12%"}, "Young's modulus": {"bar": "missed, with an error in a change of 21% (23% among films), against a bar of 11% and 64% for predicting no change", "least_change_taken_as_resolved": "26%"}, "refractive index": {"bar": "missed, with an error in a change of 4.1% among films, against a bar of 3.5% and 19% for predicting no change", "least_change_taken_as_resolved": "7%"}, "dielectric constant κ": {"bar": "missed, with an error in a change of 37% (45% among films), against a bar of 15% and 90% for predicting no change", "least_change_taken_as_resolved": "57%"}, "Tauc gap": {"bar": "missed, with an error in a change of 23%, against a bar of 9% and 39% for predicting no change", "least_change_taken_as_resolved": "26%"}, "mean bond length": {"bar": "missed, with an error in a change of 2.7% among films, against a bar of 2% and 22% for predicting no change", "least_change_taken_as_resolved": "4%"}, "mean coordination number": {"bar": "missed, with an error in a change of 13% (15% among films), against a bar of 10% and 69% for predicting no change", "least_change_taken_as_resolved": "17%"}}}, "density_g_per_cm3": {"mean": 2.596, "standard_error": 0.084, "cells": 6}, "youngs_modulus_gpa": {"mean": 136.292, "standard_error": 10.132, "cells": 6}, "refractive_index": {"mean": 1.666, "standard_error": 0.028, "cells": 4}, "static_dielectric_constant": {"mean": 5.357, "standard_error": 0.346, "cells": 4}, "tauc_gap_ev": {"mean": 5.251, "standard_error": 0.338, "cells": 4}, "mean_coordination": {"mean": 3.982, "standard_error": 0.011, "cells": 6}, "mean_bond_length_angstrom": {"mean": 1.684, "standard_error": 0.003, "cells": 6}, "formation_energy_ev_per_atom": {"mean": -2.13, "standard_error": 0.011, "cells": 6}, "reuss_lower_bound_on_youngs_modulus_gpa": 126.885, "neighbours": {"Al": {"N": {"number": 2.308, "median_distance_angstrom": 1.866}, "O": {"number": 1.692, "median_distance_angstrom": 1.779}}, "N": {"Al": {"number": 0.21, "median_distance_angstrom": 1.866}, "Si": {"number": 2.776, "median_distance_angstrom": 1.731}}, "O": {"Al": {"number": 0.094, "median_distance_angstrom": 1.779}, "Si": {"number": 1.953, "median_distance_angstrom": 1.627}}, "Si": {"N": {"number": 1.855, "median_distance_angstrom": 1.731}, "O": {"number": 2.126, "median_distance_angstrom": 1.627}}}, "spectrum": {"note": "Near and below the gap it includes the defect states that so fast a quench leaves.", "photon_energy_ev": [4.3, 4.8, 5.3, 5.8, 6.3, 6.8, 7.3, 7.8, 8.3], "epsilon_2": [0.01, 0.029, 0.056, 0.187, 0.224, 0.381, 0.619, 0.878, 1.173]}, "notes_on_the_results": {"remarks": ["HSE06's highest filled and lowest empty levels at Γ, which may be a defect's, lie 3.84, 3.32, 4.29, 4.74 eV apart in the cells. It puts the six levels on each side of the gap 1.00 eV further apart, on average, than r²SCAN does.", "Tauc's line is fitted to the cells' mean r²SCAN spectrum of independent electrons, raised by that much, where α is 30,000 to 200,000 cm⁻¹. α first reaches 10,000 cm⁻¹ at 5.35 eV and 100,000 cm⁻¹ at 7.20 eV.", "The cells' own indices are 1.648, 1.614, 1.744, 1.656, and those cells' mean density is 2.515 g/cm³."]}, "run_times": ["melt and quench on the learned potential PET-MAD-S 1.6 (with VASP's single points, to correct its pressure), 6 runs (98 to 101 atoms): 6,389 to 8,489 s each on 4 vCPUs (AMD EPYC).", "r²SCAN+rVV10 relaxation in VASP, 6 runs (98 to 101 atoms): 223 to 512 s each on 16 vCPUs (AMD EPYC).", "r²SCAN response to a field in VASP, 4 runs (98 to 101 atoms): 648 to 1,506 s each on 16 vCPUs (AMD EPYC).", "r²SCAN response to a field in VASP (again, by damped steps, as the Born charges had missed their sum rule), 2 runs (101 atoms): 1,867 to 2,035 s each on 16 vCPUs (AMD EPYC).", "r²SCAN+rVV10 force constants in VASP, 4 runs (98 to 101 atoms): 424 to 717 s each on 16 vCPUs (AMD EPYC).", "r²SCAN+rVV10 elastic constants in VASP, 6 runs (98 to 101 atoms): 532 to 1,091 s each on 16 vCPUs (AMD EPYC, Intel Xeon).", "HSE06 levels in VASP, 4 runs (98 to 101 atoms): 119 to 161 s each on 16 vCPUs (AMD EPYC).", "r²SCAN optical spectrum in VASP, 4 runs (98 to 101 atoms): 331 to 745 s each on 16 vCPUs (AMD EPYC, Intel Xeon)."]}